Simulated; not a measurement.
{"formula": "Bi2WO6", "space_group": "Aea2", "property": "relaxed structure and ground state", "method": {"name": "BLYP", "program": "dft", "in_general": "The crystal is relaxed with density functional theory in a plane-wave PAW code, using BLYP, a GGA functional, with spin. DFT starts from a learned potential's guess (PET-MAD or PET-OMat) where that lies near the starting structure, and from the starting structure too where the guess goes far. A few collinear magnetic orders are tried wherever a moment survives, and the relaxation keeps the starting symmetry unless such an order lowers it. All this is at 0 K, for perfectly ordered crystals, without zero-point energy, spin–orbit coupling, a Hubbard U or long-range dispersion forces.", "caveats": ["Spin–orbit coupling, which is left out, may narrow this gap. In our tests on 266 insulators with bismuth, pooled over methods from PBE and r²SCAN to hybrids and G₀W₀, it took 0.45 eV off the gap in the median, and up to 1.7."]}, "structure": {"cell": {"a": 5.679, "b": 17.111, "c": 5.77}, "sites": [["Bi", "8b", 0.0317, 0.175, 0], ["W", "4a", 0, 0, 0.4365], ["O", "8b", 0.098, 0.101, 0.3488], ["O", "8b", 0.2271, 0.2489, 0.7028], ["O", "8b", 0.2325, 0.4732, 0.133]], "relaxed_in": "BLYP", "starting_structure": "a measured one from the Crystallography Open Database", "before_relaxation": {"space_group": "Pca2_1", "cell": {"a": 5.434, "b": 16.432, "c": 5.456}, "sites": [["Bi", "4a", 0.0141, 0.0747, 0], ["Bi", "4a", 0.0261, 0.5803, 0.488], ["W", "4a", 0.0016, 0.7512, 0.015], ["O", "4a", 0.045, 0.1388, 0.595], ["O", "4a", 0.071, 0.6435, 0.078], ["O", "4a", 0.205, 0.7651, 0.771], ["O", "4a", 0.212, 0.265, 0.848], ["O", "4a", 0.238, 0.999, 0.282], ["O", "4a", 0.241, 0.5032, 0.773]]}}, "values": {"volume_Å3_per_atom": 15.58, "density_g_per_cm3": 8.27, "formation_energy_eV_per_atom": -1.778, "band_gap_eV": 2.67, "least_direct_gap_eV": 2.67, "magnetic_order": "none"}, "measured": ["The calculation began from the structure of COD 2108252 (Okudera et al., Acta Crystallographica B, 2018, doi:10.1107/S2052520618006133)."], "notes_on_the_results": {"notes": ["Relaxed Bi₂WO₆: space group Aea2, 18 atoms in the primitive cell, 15.58 Å³ per atom, 8.27 g/cm³", "The crystal began in space group Pca2_1 with 36 atoms in the primitive cell, and ended within 0.03 Å of this higher symmetry.", "Neighbours: Bi has 6 O at 2.20 to 2.76 Å [1 more O at 3.15 Å]. W has 6 O (2 at 1.80, 2 at 1.88 and 2 at 2.36 Å) [WO₆ octahedron, uneven bonds, angles 78 to 102°]. O1 has 1 W at 1.88 Å and 2 Bi at 2.41 and 2.61 Å. O2 has 4 Bi (3 at 2.20 to 2.40 and 1 at 2.76 Å). O3 has 2 W at 1.80 and 2.36 Å (153° apart). The shortest Bi–Bi distance is 3.80 Å and Bi–W 3.92 Å.", "DFT ends in this structure both from the starting structure and from a learned potential's guess.", "Formation energy: −1.778 eV per atom, from rhombohedral Bi (space group R-3m), bcc W (space group Im-3m) and O₂ molecules.", "Magnetism: no moments survive from a start with parallel spins.", "Band gap (BLYP): 2.67 eV, direct, at the zone-boundary point k = (0, 1, 0). Spin–orbit coupling, which is left out, may narrow this gap. In our tests on 266 insulators with bismuth, pooled over methods from PBE and r²SCAN to hybrids and G₀W₀, it took 0.45 eV off the gap in the median, and up to 1.7. Here k is in the reciprocal axes of the conventional cell."]}, "run_times": {"this_calculation": ["The learned potential PET-MAD, first guess at the structure, which DFT may not use (36 atoms): 10 s on 4 vCPUs (AMD EPYC).", "BLYP single point, 4 runs: from 13 s (18 atoms, 36 k-points, spin-polarised) to 46 s (36 atoms, 18 k-points, spin-polarised) on 4 vCPUs (AMD EPYC), summing to 2.1 min.", "BLYP relaxation, 3 runs (36 atoms): from 19 s (18 k-points, 5 steps) to 78 s (18 k-points, 12 steps) on 16 vCPUs, summing to 1.9 min.", "BLYP relaxation, 2 runs: 11 s (18 atoms, 36 k-points, 2 steps) and 63 s (36 atoms, 12 k-points, 8 steps) on 4 vCPUs (AMD EPYC).", "BLYP single point with band energies, 2 runs (18 atoms, 36 k-points): 7 s (bands at 4 k-points) and 20 s (bands at 63 k-points) on 4 vCPUs (AMD EPYC).", "Together these used 47 vCPU-minutes."]}}